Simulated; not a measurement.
{"step": "N• + H₂ → N–H + H", "site": "a dangling bond on N, backed by three Ga", "place": "1.0 Å into the GaN from interface 2, the N face, (000-1), of GaN under Al₂SiO₅", "stack": "Al₂SiO₅ on GaN(0001)", "series": ["the step X• + H₂ → X–H + H (X is the site's own atom), at the dangling bonds in a stack of Al₂SiO₅ on GaN(0001)"], "model": "The clean cell has 275 atoms and is 11.5 × 11.5 Å in the plane. It repeats 13 Å of GaN and 11 Å of amorphous Al₂SiO₅, with no vacuum. The cell is a periodic stack of 13 Å of GaN(0001), at its own r²SCAN lattice in the plane, and 11 Å of amorphous Al₂SiO₅, of about 2.8 g/cm³. The channel's two faces have 14 Ga–O, 7 N–Al, 5 N–Si, 3 N–H and 1 Ga–H bonds. The film has just enough oxygen to close every shell. The learned potentials NEP89 and PET-MAD melted the film and cooled it over about 110 ps, with restraints that kept the faces' chosen bonds, the layers and a small dipole, and kept it from crystallising. It was chosen from several such quenches for a clean gap and a weak field in the channel, in r²SCAN. r²SCAN made and undid 12 defects in it, to let it settle, and relaxed its atoms and its period. A real interface has many local structures, and this is only one model.", "method": "Plane-wave PAW DFT in our DFT code, with waves that fade out about a cutoff of 510 eV and end at 561, the one k-point (¼, ¼, ¼) and 0.01 eV of Gaussian smearing. A model of springs sketched routes for this step, with its possible partners and the sides from which they meet. PET-MAD and another learned potential followed those, and proposed 3 routes. The meta-GGA r²SCAN took a single point at each one's top, and relaxed the ends of each, with all atoms free in a fixed lattice. It ran a climbing-image nudged elastic band of five inner images on 2 of them, and the one with about the lowest top is given, with a preference for the named bonds and for low ends. The screened hybrid HSE06 then relaxed that route's ends and band again. The values in the double range-separated hybrid HISS and the long-range corrected hybrid LC-ωPBE are single points on HSE06's structures. The values in r²SCAN+rVV10 and the GGA RPBE are single points on r²SCAN's structures. The periodic images of each stage's fitted dipole are removed by this study's own model of layered dielectrics. Every functional's start, top and end were solved with a search for lower electronic states. This is one step at one site of one model, and another mechanism can be lower. The energies have no vibrations, tunnelling or temperature.", "known_errors": "Against 10 measured activation energies of H₂'s reaction with dangling bonds and of the H's loss, with zero-point terms, HSE06 was 0.35 eV off on average (16% of their size). That missed our marks, but beat predicting no change between like cases. The others' mean misses were: HISS 0.36 eV (17%), r²SCAN 0.39 eV (18%). At the Si and Ge of a channel, its barriers counted from H₂ in the gas were on average 0.33 eV too low (21%), and its energies to free an H atom 0.48 eV too high (18%). Some of the measured barriers count from H₂ dissolved in the oxide, which could move that first error by 0.1 eV (6%) either way. Those are all in Si, SiGe, SiC or SiO₂, and no other material's, passivant's or step's energy was checked. In 162 cases drawn at random, a wider search from another seed found a top over 0.1 eV lower in r²SCAN for 11, by up to 1.05 eV (65% of its barrier). In 124 cases, VASP's r²SCAN barrier on the same structures differed by 0.01 eV on average (0.9%). A site alone was relaxed once from the clean stack's structure, with no search for lower forms. ", "conventions": "The reaction energy is the end's less the start's. Each is this route's own local minimum, with the reactants or the products side by side, and their lowest form can lie well under it. Atoms keep their numbers in the clean stack, but for added ones and the site's own H, which follow those, and z runs across the layers. Each near atom is given in one periodic image, so a bond may cross the cell's edge. An IAO charge is an atom's charge in our DFT code's intrinsic atomic orbitals.", "bonds_in_HSE06": {"broken": ["H276–H277"], "formed": ["N2–H276"]}, "barrier_eV": {"HSE06": 0.24, "HISS": 0.34, "LC-ωPBE": 0.33, "r²SCAN": 0.22, "r²SCAN+rVV10": 0.21, "RPBE": 0.22}, "reverse_barrier_eV": {"HSE06": 0.67, "HISS": 0.75, "LC-ωPBE": 0.85, "r²SCAN": 0.57, "r²SCAN+rVV10": 0.58, "RPBE": 0.53}, "reaction_energy_eV": {"HSE06": -0.43, "HISS": -0.41, "LC-ωPBE": -0.52, "r²SCAN": -0.35, "r²SCAN+rVV10": -0.37, "RPBE": -0.3}, "eV over the neutral dangling bond alone and H₂ in the gas": {"start": {"HSE06": 0.19, "HISS": 0.14, "LC-ωPBE": 0.19, "r²SCAN": 0.13, "r²SCAN+rVV10": 0.02, "RPBE": 0.49}, "top": {"HSE06": 0.43, "HISS": 0.48, "LC-ωPBE": 0.52, "r²SCAN": 0.35, "r²SCAN+rVV10": 0.23, "RPBE": 0.72}, "end": {"HSE06": -0.24, "HISS": -0.28, "LC-ωPBE": -0.33, "r²SCAN": -0.21, "r²SCAN+rVV10": -0.35, "RPBE": 0.19}}, "eV over the neutral passivated site alone and a free H atom": {"start": {"HSE06": 0.53, "HISS": 0.49, "LC-ωPBE": 0.61, "r²SCAN": 0.27, "r²SCAN+rVV10": 0.2, "RPBE": 0.54}, "top": {"HSE06": 0.77, "HISS": 0.83, "LC-ωPBE": 0.94, "r²SCAN": 0.49, "r²SCAN+rVV10": 0.41, "RPBE": 0.77}, "end": {"HSE06": 0.09, "HISS": 0.08, "LC-ωPBE": 0.09, "r²SCAN": -0.08, "r²SCAN+rVV10": -0.17, "RPBE": 0.24}}, "reaction_energy_between_the_separated_parts_eV": {"HSE06": -0.33, "HISS": -0.35, "LC-ωPBE": -0.42, "r²SCAN": -0.14, "r²SCAN+rVV10": -0.18, "RPBE": -0.05}, "agreement_of_the_functionals": {"spread_of_the_barrier": "0.13 eV, or 54% of HSE06's barrier", "all_give_the_reaction_energy_one_sign": true}, "paths": {"HSE06": {"distance_along_it_angstrom": [0.0, 1.01, 2.0, 2.92, 3.52, 4.24, 5.08], "uncorrected_energy_eV": [0.0, 0.03, 0.14, 0.24, -0.35, -0.42, -0.43], "lengths_angstrom": {"N2–H276": [3.63, 3.04, 2.21, 1.49, 1.03, 1.02, 1.02], "H276–H277": [0.74, 0.74, 0.74, 0.81, 1.61, 2.27, 2.93]}}, "r²SCAN": {"distance_along_it_angstrom": [0.0, 0.93, 1.89, 2.84, 3.77, 4.8, 5.9], "uncorrected_energy_eV": [0.0, 0.02, 0.11, 0.22, -0.32, -0.34, -0.35], "lengths_angstrom": {"N2–H276": [3.59, 3.04, 2.24, 1.49, 1.03, 1.02, 1.02], "H276–H277": [0.74, 0.74, 0.74, 0.81, 1.96, 2.86, 3.62]}}}, "hydrogen's_vibrations_in_r²SCAN": {"moving_atoms_with_all_others_held": ["H276", "H277"], "harmonic_modes_per_cm": {"start": [111, 294, 378, 422, 491, 4388], "top": ["461i", 374, 397, 794, 839, 2807], "end": [92, 246, 416, 920, 978, 3316], "H₂ in the gas": [4437]}, "zero_point_energy_to_add_eV": {"barrier": {"H": -0.054, "D": -0.038}, "top_over_H₂_in_the_gas": {"H": 0.05, "D": 0.03}, "reverse_barrier": {"H": -0.047, "D": -0.033}, "reaction_energy": {"H": -0.007, "D": -0.005}}}, "rates": {"about": "Estimates as (kT/h) exp(−barrier/kT), with any zero-point term above, and with no entropy or tunnelling. They are for atoms that already lie as at that end, so the supply of a reactant isn't in them. A barrier under 0.15 eV has none, nor has a path with no top between its ends, or an end that is held or that lies over a dip. The isotope ratio is from the harmonic partition functions of the modes above. An error of 0.1 eV is a factor of 18 at 125 °C, and of 6 at 400 °C.", "forward at 125 °C": {"log10_per_second": {"HSE06": 10.6, "HISS": 9.3, "LC-ωPBE": 9.4, "r²SCAN": 10.8, "r²SCAN+rVV10": 10.9, "RPBE": 10.8}, "spread_in_decades": 1.6, "rate_over_that_with_D_for_every_moving_H": 2.6}, "forward at 400 °C": {"log10_per_second": {"HSE06": 11.8, "HISS": 11.0, "LC-ωPBE": 11.1, "r²SCAN": 11.9, "r²SCAN+rVV10": 12.0, "RPBE": 11.9}, "spread_in_decades": 1.0, "rate_over_that_with_D_for_every_moving_H": 2.1}, "reverse at 125 °C": {"log10_per_second": {"HSE06": 5.0, "HISS": 4.0, "LC-ωPBE": 2.8, "r²SCAN": 6.3, "r²SCAN+rVV10": 6.2, "RPBE": 6.8}, "spread_in_decades": 4.0, "rate_over_that_with_D_for_every_moving_H": 2.0}, "reverse at 400 °C": {"log10_per_second": {"HSE06": 8.5, "HISS": 7.9, "LC-ωPBE": 7.1, "r²SCAN": 9.2, "r²SCAN+rVV10": 9.2, "RPBE": 9.5}, "spread_in_decades": 2.4, "rate_over_that_with_D_for_every_moving_H": 1.7}}, "electrons_in_HSE06": {"gap of GaN, eV": 3.21, "start": {"iao_charges": {"H276": 0.01, "H277": 0.01, "N2": -0.57}, "hirshfeld_spins": {"N2": 0.76}, "localised orbitals over the valence edge of GaN": [{"eV": 1.96, "spin": "down", "filling": 0.0, "largest_shares": {"N2": 0.69}}]}, "top": {"iao_charges": {"H276": 0.06, "H277": 0.07, "N2": -0.66}, "hirshfeld_spins": {"N2": 0.56, "H277": 0.2}, "localised orbitals over the valence edge of GaN": [{"eV": 2.24, "spin": "down", "filling": 0.0, "largest_shares": {"N2": 0.46, "H277": 0.22, "H276": 0.09}}]}, "end": {"iao_charges": {"H276": 0.31, "H277": 0.04, "N2": -0.82}, "hirshfeld_spins": {"H277": 0.76}, "localised orbitals over the valence edge of GaN": [{"eV": 4.49, "spin": "down", "filling": 0.0, "largest_shares": {"H277": 0.29}}]}}, "ends_in_HSE06": {"start": [{"atom": "H276", "bonds_angstrom": {"H277": 0.744}}, {"atom": "H277", "bonds_angstrom": {"H276": 0.744}}, {"atom": "N2", "bonds_angstrom": {"Ga20": 1.924, "Ga23": 1.935, "Ga17": 1.942}, "bond_angles_degrees": [115.6, 116.3, 117.8]}], "end": [{"atom": "H276", "bonds_angstrom": {"N2": 1.02}}, {"atom": "H277", "bonds_angstrom": {}}, {"atom": "N2", "bonds_angstrom": {"H276": 1.02, "Ga20": 1.942, "Ga23": 1.952, "Ga17": 1.962}, "bond_angles_degrees": [106.0, 106.7, 107.5, 111.3, 111.5, 113.3]}]}, "near_atoms_in_HSE06_angstrom": {"start": {"H277": [-0.18, 0.71, -1.44], "H276": [-0.66, 0.2, -1.19], "N2": [0.05, 0.0, 2.37], "O259": [-2.36, -0.76, -0.09], "O257": [0.59, 2.46, 0.02], "O186": [1.74, -1.83, -0.36], "O204": [-0.7, -2.81, -0.03], "Al229": [-1.01, 2.86, 0.4], "Si221": [-2.1, -2.26, 0.42], "Ga20": [1.87, 0.57, 2.62], "Al194": [-3.23, 0.62, 0.36], "Ga23": [-0.3, -1.87, 2.73], "Ga17": [-1.34, 1.28, 2.85], "O237": [-2.63, 2.2, -0.08], "O202": [0.62, -1.08, -3.25], "N6": [3.12, -0.71, 1.83], "O274": [2.16, 2.45, -1.76], "N5": [-2.12, -2.27, 2.19], "N3": [-0.86, 3.03, 2.25], "O263": [-1.35, 0.6, -4.14], "N35": [1.86, 0.51, 4.62], "N38": [-0.35, -1.79, 4.7], "N32": [-1.27, 1.26, 4.78], "Ga47": [0.1, -0.01, 5.33]}, "top, those over 0.1 Å from the start": {"H277": [0.0, 0.0, 0.0], "H276": [0.02, 0.0, 0.81]}, "end, those over 0.1 Å from the start": {"H277": [-0.63, 0.79, -1.6], "H276": [-0.02, -0.01, 1.15], "N2": [0.04, -0.01, 2.17], "O257": [0.57, 2.3, 0.02]}}, "other_routes_in_r²SCAN": ["It came to the given one's energies again."], "run_times": ["r²SCAN relaxation in our DFT code (275 atoms): 123 s on 16 vCPUs (AMD EPYC).", "r²SCAN single point with a search for lower states in our DFT code, 4 runs (275 to 276 atoms): 134 to 288 s each on 16 vCPUs (AMD EPYC, Intel Xeon).", "sketches of the reaction's routes from a model of springs: 4 s on 2 vCPUs (AMD EPYC).", "searches for saddles and their ends with a learned potential, and not DFT (276 atoms): 26 s on one shared H100.", "r²SCAN single point in our DFT code, 3 runs (276 atoms): 82 to 141 s each on 16 vCPUs (AMD EPYC, Intel Xeon).", "r²SCAN relaxation of a reaction's end in our DFT code, 7 runs (274 to 276 atoms): 290 to 655 s each on 16 vCPUs (AMD EPYC, Intel Xeon).", "search of the reaction's routes with the learned potential PET-MAD (276 atoms): 909 s on 16 vCPUs (Intel Xeon).", "r²SCAN elastic band in our DFT code, 2 runs (276 atoms): 1,109 to 2,061 s each on 32 vCPUs (AMD EPYC, Intel Xeon).", "r²SCAN single point with a search for lower states in our DFT code (274 atoms): 15 s on one H100.", "HSE06 relaxation in our DFT code (275 atoms): 426 s on 16 vCPUs (AMD EPYC).", "HSE06 single point with a search for lower states in our DFT code (275 atoms): 43 s on one H200.", "HSE06 relaxation of a reaction's end in our DFT code, 3 runs (274 to 276 atoms): 24 to 34 s each on one H100.", "HSE06 elastic band in our DFT code (276 atoms): 219 s on one H100.", "HSE06 single point with a search for lower states in our DFT code, 4 runs (274 to 276 atoms): 41 to 46 s each on one H100.", "HISS single point with a search for lower states in our DFT code, 5 runs (274 to 276 atoms): 55 to 75 s each on one H100.", "RPBE single point with a search for lower states in our DFT code, 4 runs (275 to 276 atoms): 118 to 554 s each on 16 vCPUs (AMD EPYC, Intel Xeon).", "RPBE single point with a search for lower states in our DFT code (274 atoms): 14 s on one H100.", "r²SCAN+rVV10 single point with a search for lower states in our DFT code, 4 runs (275 to 276 atoms): 199 to 371 s each on 16 vCPUs (AMD EPYC, Intel Xeon).", "r²SCAN+rVV10 single point with a search for lower states in our DFT code (274 atoms): 16 s on one H100.", "LC-ωPBE single point with a search for lower states in our DFT code, 5 runs (274 to 276 atoms): 74 to 95 s each on one H100.", "r²SCAN displacements of hydrogen in our DFT code, 3 runs (276 atoms): 883 to 2,121 s each on 16 vCPUs (AMD EPYC, Intel Xeon, Intel Xeon Platinum 8259CL)."]}